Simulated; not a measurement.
{"material": "amorphous SiO₂/largely crystalline HfO₂ with an oxide layer of 50% Ba and 50% Ga", "family": "dipole layers between amorphous silica and largely crystalline hafnia", "design": {"dopant": "Ga", "codopant": "Ba", "share": 50}, "added_cations_1e14_per_cm2": {"Ba": 3.63, "Ga": 3.63}, "method": "Learned potentials made this structure. NEP89 quenched the two films, and PET-MAD relaxed them, and then, with every mass set to 25 u, melted the middle of the stack at 5000 K, held it at 3200 K for 4.5 ps, cooled it to 1400 K in 9 ps and then to 100 K, and relaxed it. r²SCAN at 500 eV (PAW, Γ point, dipole correction) then relaxed it for up to 12 steps, towards 0.12 eV/Å. Atoms tagged 0 stayed where the potentials put them, and those tagged 2 moved as one body. The undoped stacks' and crystalline oxides' values were calculated beforehand in the DFT code, with the same PAW files. A threshold shift is the vacuum step of a blank, which is the same stack with a layer of HfO₂, less this stack's.", "check_against_measurements": "This method missed its check: for six elements, differences between mean shifts were 0.32 V off, where 0.25 was allowed and predicting no change gives 0.44. That supports a large change's direction, and not its size. The other quantities are unchecked. No measured shift was compared for Ba. No measured shift was compared for Ga.", "limits": "There is no silicon channel, gate metal or fixed charge, and the layer was put at the interface by hand. The potentials have no explicit long-range electrostatics. PET-MAD's energies favour large dipoles more than r²SCAN's do, so it probably exaggerates differences between layers. The slab's free faces can set its gap. The melt's height is fixed by an assumed volume for each oxide, which the added thickness mostly repeats.", "note": "This is one small glass. Its step scatters from glass to glass by 0.6 to 1.2 V, depending on the layer, so only the mean of many is a prediction. A state's shares are as the DFT code divides it among the atoms, and another division would give other shares.", "zero_of_the_shifts": "The blank only adds HfO₂ to HfO₂, which should shift nothing, yet its vacuum step lies 0.26 ± 0.05 V from that of the stack with no layer, for an unknown cause. So the zero of these shifts is unsure by about that much, and those from the blank were mostly more negative than the measured ones.", "threshold_shift_of_all_cells_V": {"mean": -0.695, "standard_error": 0.082, "cells": 128, "mean_from_the_stack_with_no_layer": -0.43}, "r2SCAN": {"vacuum_step_hafnia_less_silica_eV": -1.017, "slab_gap_eV": 4.154, "highest_filled_state_shares": {"O": 0.95, "Si": 0.01, "Hf": 0.02, "Ga": 0.02, "Ba": 0.0}, "lowest_empty_state_shares": {"O": 0.53, "Si": 0.01, "Hf": 0.24, "Ga": 0.08, "Ba": 0.14}, "threshold_shift_V": 0.244, "largest_force_left_eV_per_angstrom": 0.103, "dopants": {"Ba": {"effective_coordination_number": 5.41, "oxygen_bond_angstrom": 2.699, "share_of_its_oxygens_on_Si": 0.39, "share_of_its_oxygens_on_Hf": 0.5}, "Ga": {"effective_coordination_number": 4.07, "oxygen_bond_angstrom": 1.867, "share_of_its_oxygens_on_Si": 0.23, "share_of_its_oxygens_on_Hf": 0.62}}, "Si_O_Si_bridges": 45, "oxygens_on_one_Si": 6, "O_O_bonds": 0}, "structure_from_the_learned_potentials": {"cell_angstrom": [10.5, 10.5, 29.0], "elements": "O O O O O O Si O O O O Si O Si O O O O O O Si Si O O O Si O O Si Si O O Si O O O Si Si O O O Si O Si O Si O O O O O Si Si Si O O Si Si O Si O Si O Si O O O Si O O O Si O O O Hf O O O Hf Hf Hf O O O Hf Hf O O O O O O O O O O O Hf O O Hf O Hf O Hf O O Hf Hf O O Hf O O Hf Hf Hf O O O O O Hf Hf Hf O O O O O O Hf O O O Hf Hf O O Hf Hf O O Ga O Ba O O O Ba O Ba Ba O O Ga O O Ga O Ga", "tags": "100011010110110101000100011010111101001101001011100110001101101100100010121122221211212212122221111112212112212121122112222121111212211211122212111111111111111111", "positions_angstrom": [[10.472, 5.302, 12.424], [0.661, 9.747, 8.102], [6.392, 0.08, 5.837], [7.056, 6.276, 7.727], [0.497, 2.8, 11.75], [6.56, 4.454, 9.577], [3.548, 4.322, 8.349], [8.97, 7.508, 12.276], [1.014, 5.761, 5.479], [2.228, 8.807, 10.28], [5.442, 10.462, 14.252], [2.032, 4.522, 5.778], [3.766, 6.978, 11.507], [6.359, 9.303, 9.849], [0.21, 8.219, 5.984], [8.544, 2.05, 9.375], [8.786, 9.761, 6.827], [3.596, 5.414, 9.507], [6.623, 9.384, 8.251], [3.448, 2.837, 8.996], [7.683, 5.137, 8.658], [4.077, 9.617, 13.959], [4.848, 4.446, 7.38], [6.923, 8.059, 5.902], [3.56, 4.6, 5.126], [10.348, 6.031, 9.442], [4.085, 8.197, 14.738], [0.083, 6.417, 7.89], [1.64, 10.047, 9.417], [8.781, 2.547, 7.851], [7.105, 8.082, 10.62], [0.742, 7.764, 13.328], [3.638, 8.546, 11.061], [3.816, 9.469, 12.357], [0.452, 0.403, 5.724], [2.395, 4.675, 11.767], [10.4, 6.648, 6.28], [6.131, 1.59, 6.404], [0.553, 4.618, 9.87], [7.362, 0.216, 16.273], [1.228, 3.154, 5.329], [0.852, 4.332, 11.454], [7.602, 1.926, 6.964], [0.953, 1.858, 6.29], [0.349, 7.078, 10.578], [5.069, 4.354, 5.773], [8.753, 5.84, 9.646], [4.801, 8.974, 10.026], [7.055, 2.83, 11.473], [2.431, 1.623, 6.9], [10.278, 2.245, 7.344], [0.131, 1.237, 11.766], [7.776, 1.557, 10.717], [3.51, 1.493, 8.092], [5.62, 2.829, 5.452], [5.017, 1.381, 7.558], [7.383, 7.246, 12.017], [6.458, 4.34, 11.198], [8.871, 6.285, 5.794], [3.671, 5.414, 11.126], [0.815, 0.491, 10.488], [7.275, 6.494, 6.135], [7.172, 5.617, 11.896], [10.492, 6.952, 12.202], [2.263, 4.556, 7.39], [8.531, 4.134, 7.719], [6.805, 0.277, 10.47], [10.399, 9.663, 6.656], [6.222, 5.468, 5.38], [3.064, 0.186, 8.901], [6.754, 7.928, 13.3], [7.186, 9.444, 6.716], [7.51, 6.697, 20.127], [4.018, 10.233, 23.862], [0.539, 9.203, 19.818], [9.249, 8.13, 19.699], [9.254, 2.586, 21.86], [7.514, 7.793, 23.816], [7.52, 10.236, 23.864], [5.766, 3.834, 23.444], [5.847, 2.82, 19.782], [7.517, 1.176, 22.339], [7.464, 9.2, 19.847], [9.252, 1.517, 18.136], [4.016, 2.54, 23.811], [0.474, 0.139, 18.242], [4.02, 6.42, 22.338], [9.267, 0.056, 22.05], [2.214, 6.692, 18.17], [4.015, 4.984, 23.87], [0.362, 0.11, 16.15], [2.26, 2.58, 21.859], [0.521, 4.98, 23.874], [9.262, 7.834, 21.858], [5.769, 0.057, 22.047], [5.659, 6.692, 18.198], [2.13, 4.16, 18.106], [4.144, 1.378, 16.542], [2.208, 2.795, 19.774], [7.604, 1.434, 20.193], [9.393, 4.199, 18.105], [5.77, 9.085, 23.436], [5.763, 2.584, 21.856], [3.979, 5.368, 18.496], [7.516, 4.985, 23.874], [9.286, 2.77, 19.742], [5.655, 9.453, 18.042], [0.511, 2.538, 23.814], [9.264, 3.835, 23.448], [5.716, 8.096, 19.689], [5.769, 5.304, 22.054], [3.955, 1.428, 20.147], [7.517, 6.424, 22.344], [3.968, 6.67, 20.158], [4.005, 9.231, 19.945], [2.271, 9.082, 23.437], [0.521, 6.418, 22.342], [7.524, 0.154, 18.347], [6.537, 2.746, 15.356], [2.276, 7.829, 21.852], [7.51, 2.542, 23.817], [4.024, 7.791, 23.81], [9.269, 5.308, 22.062], [2.292, 8.138, 19.692], [4.017, 1.171, 22.336], [0.511, 5.424, 18.689], [0.541, 6.703, 20.228], [7.601, 3.967, 19.929], [0.516, 1.42, 20.115], [0.526, 7.788, 23.808], [5.835, 4.184, 18.228], [2.269, 5.302, 22.052], [9.268, 9.087, 23.442], [1.532, 2.678, 15.415], [5.873, 1.45, 18.374], [0.519, 10.229, 23.867], [7.607, 5.43, 18.46], [4.031, 0.264, 18.425], [3.985, 3.939, 19.901], [2.265, 0.054, 22.048], [0.516, 1.17, 22.341], [2.267, 3.834, 23.444], [9.36, 6.697, 18.236], [5.77, 7.833, 21.852], [5.865, 4.13, 16.277], [9.256, 9.455, 18.101], [6.245, 7.858, 15.812], [0.389, 0.703, 13.268], [2.209, 1.599, 18.127], [4.039, 4.434, 16.436], [9.185, 2.84, 15.859], [0.511, 3.988, 20.097], [8.735, 9.683, 13.866], [1.78, 8.081, 15.638], [4.909, 4.488, 11.63], [2.331, 9.523, 18.043], [1.398, 0.944, 14.845], [7.274, 5.328, 16.392], [8.981, 1.019, 11.7], [5.792, 1.089, 15.665], [2.772, 10.345, 14.578], [2.888, 2.854, 16.622]]}, "structure_after_r2SCAN": {"cell_angstrom": [10.5, 10.5, 29.0], "elements": "O O O O O O Si O O O O Si O Si O O O O O O Si Si O O O Si O O Si Si O O Si O O O Si Si O O O Si O Si O Si O O O O O Si Si Si O O Si Si O Si O Si O Si O O O Si O O O Si O O O Hf O O O Hf Hf Hf O O O Hf Hf O O O O O O O O O O O Hf O O Hf O Hf O Hf O O Hf Hf O O Hf O O Hf Hf Hf O O O O O Hf Hf Hf O O O O O O Hf O O O Hf Hf O O Hf Hf O O Ga O Ba O O O Ba O Ba Ba O O Ga O O Ga O Ga", "tags": "100011010110110101000100011010111101001101001011100110001101101100100010121122221211212212122221111112212112212121122112222121111212211211122212111111111111111111", "positions_angstrom": [[10.481, 5.199, 12.346], [0.661, 9.747, 8.102], [6.392, 0.08, 5.837], [7.056, 6.276, 7.727], [0.51, 2.694, 11.658], [6.556, 4.414, 9.541], [3.548, 4.322, 8.349], [8.994, 7.385, 12.318], [1.014, 5.761, 5.479], [2.28, 8.664, 10.113], [5.392, 10.262, 14.115], [2.032, 4.522, 5.778], [3.757, 6.897, 11.527], [6.402, 9.25, 9.843], [0.21, 8.219, 5.984], [8.55, 2.023, 9.363], [8.786, 9.761, 6.827], [3.602, 5.413, 9.502], [6.623, 9.384, 8.251], [3.448, 2.837, 8.996], [7.683, 5.137, 8.658], [4.028, 9.42, 13.864], [4.848, 4.446, 7.38], [6.923, 8.059, 5.902], [3.56, 4.6, 5.126], [10.352, 5.976, 9.417], [4.076, 7.963, 14.566], [0.083, 6.417, 7.89], [1.672, 9.973, 9.382], [8.781, 2.547, 7.851], [7.25, 8.042, 10.523], [0.848, 7.658, 13.202], [3.631, 8.438, 11.003], [3.668, 9.404, 12.275], [0.452, 0.403, 5.724], [2.403, 4.563, 11.72], [10.4, 6.648, 6.28], [6.131, 1.59, 6.404], [0.56, 4.554, 9.81], [7.352, 0.028, 16.058], [1.228, 3.154, 5.329], [0.863, 4.229, 11.384], [7.602, 1.926, 6.964], [0.953, 1.858, 6.29], [0.351, 7.023, 10.541], [5.069, 4.354, 5.773], [8.76, 5.802, 9.654], [4.868, 8.857, 10.055], [7.069, 2.784, 11.45], [2.431, 1.623, 6.9], [10.278, 2.245, 7.344], [0.133, 1.135, 11.705], [7.777, 1.51, 10.69], [3.51, 1.493, 8.092], [5.62, 2.829, 5.452], [5.017, 1.381, 7.558], [7.426, 7.186, 11.926], [6.46, 4.283, 11.158], [8.871, 6.285, 5.794], [3.674, 5.343, 11.118], [0.836, 0.354, 10.478], [7.275, 6.494, 6.135], [7.178, 5.56, 11.84], [10.515, 6.85, 12.15], [2.263, 4.556, 7.39], [8.531, 4.134, 7.719], [6.798, 0.237, 10.464], [10.399, 9.663, 6.656], [6.222, 5.468, 5.38], [3.064, 0.186, 8.901], [6.715, 7.91, 13.134], [7.186, 9.444, 6.716], [7.48, 6.42, 19.87], [3.985, 9.955, 23.603], [0.497, 8.92, 19.576], [9.208, 7.846, 19.448], [9.221, 2.308, 21.602], [7.481, 7.515, 23.558], [7.487, 9.957, 23.606], [5.732, 3.556, 23.186], [5.812, 2.551, 19.528], [7.484, 0.897, 22.081], [7.419, 8.924, 19.614], [9.216, 1.248, 17.905], [3.983, 2.262, 23.553], [0.432, -0.132, 18.033], [3.987, 6.142, 22.08], [9.234, -0.222, 21.792], [2.19, 6.406, 17.932], [3.982, 4.705, 23.611], [0.278, -0.154, 15.96], [2.227, 2.302, 21.6], [0.488, 4.702, 23.616], [9.229, 7.556, 21.6], [5.736, -0.221, 21.788], [5.629, 6.413, 17.956], [2.112, 3.876, 17.849], [4.128, 1.221, 16.352], [2.178, 2.512, 19.522], [7.579, 1.162, 19.943], [9.357, 3.926, 17.861], [5.737, 8.807, 23.178], [5.73, 2.305, 21.598], [3.958, 5.106, 18.244], [7.482, 4.706, 23.615], [9.253, 2.506, 19.497], [5.621, 9.183, 17.788], [0.478, 2.26, 23.556], [9.231, 3.556, 23.19], [5.675, 7.826, 19.439], [5.736, 5.026, 21.796], [3.91, 1.154, 19.891], [7.484, 6.145, 22.086], [3.938, 6.399, 19.906], [3.972, 8.964, 19.7], [2.238, 8.804, 23.178], [0.488, 6.139, 22.083], [7.497, -0.109, 18.138], [6.506, 2.534, 15.099], [2.243, 7.551, 21.594], [7.477, 2.263, 23.558], [3.991, 7.512, 23.551], [9.236, 5.03, 21.803], [2.258, 7.861, 19.447], [3.984, 0.893, 22.078], [0.481, 5.145, 18.438], [0.503, 6.423, 19.97], [7.561, 3.696, 19.674], [0.477, 1.145, 19.872], [0.493, 7.51, 23.55], [5.813, 3.895, 17.956], [2.236, 5.024, 21.793], [9.235, 8.808, 23.183], [1.483, 2.46, 15.236], [5.842, 1.169, 18.144], [0.486, 9.951, 23.609], [7.579, 5.157, 18.212], [3.985, -0.006, 18.184], [3.957, 3.665, 19.633], [2.232, -0.224, 21.79], [0.483, 0.892, 22.083], [2.234, 3.555, 23.186], [9.329, 6.424, 17.975], [5.737, 7.554, 21.594], [5.836, 3.922, 16.014], [9.203, 9.177, 17.871], [6.24, 7.612, 15.611], [0.37, 0.567, 13.184], [2.155, 1.305, 17.889], [4.013, 4.246, 16.171], [9.124, 2.603, 15.638], [0.486, 3.716, 19.837], [8.682, 9.624, 13.831], [1.78, 7.774, 15.503], [4.914, 4.411, 11.593], [2.293, 9.241, 17.816], [1.378, 0.706, 14.743], [7.266, 5.087, 16.142], [8.981, 0.958, 11.652], [5.768, 0.902, 15.491], [2.749, 10.094, 14.594], [2.868, 2.667, 16.393]]}, "run_times": ["melt and quench of 2 cells with the learned potential PET-MAD, 64 runs (162 atoms): 2,363 to 5,085 s each on 4 vCPUs (AMD EPYC, Intel Xeon).", "r²SCAN relaxation, 128 runs (162 atoms): 105 to 721 s each on 16 vCPUs (AMD EPYC, Intel Xeon).", "HSE06 single point, 4 runs (162 atoms): 420 to 1,134 s each on 16 vCPUs (AMD EPYC, Intel Xeon)."]}